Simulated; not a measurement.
{"conductor": "NiAl (CsCl type)", "boundary": "Σ3 (111)[1-10] symmetric tilt boundary", "disorientation_deg": 60.0, "guest": "B as an interstitial", "series": ["The resistance that guests add to the Σ3 (111)[1-10] symmetric tilt boundary of NiAl (CsCl type)", "The resistance that B adds to conductors' grain boundaries"], "method": "Landauer transmission at zero bias between two semi-infinite perfect crystals, from plane-wave PAW DFT in our DFT code, in r²SCAN, PBEsol and LAK (the meta-GGA of Lebeda, Aschebrock and Kümmel), all on one structure. The junction's potential comes from a slab of 62 atoms, with about 15 Å or more of each crystal, k-points that span 38 Å or more, a Gaussian smearing of 0.1 eV and no search for lower electronic states. Each crystal's potential comes from a bulk run of its own. The plane waves fade out smoothly around 480 eV in r²SCAN, 360 eV in PBEsol and 570 eV in LAK. The conductance per area, G, is averaged over the electrons' energies at 300 K, with the atoms at rest, and is summed over 1,010 inequivalent k-points in r²SCAN, which the program refined. With G₁ and G₂ the perfect crystals' ballistic conductances, the specific resistance is 1/G − (1/G₁ + 1/G₂)/2, a formula that takes the arriving electrons' directions to be randomised. 1 fΩ m² is 10⁻¹⁵ Ω m². Those sizes and methods are of the cell with 7.04 guests per nm². The clean boundary has the same cutoffs, in its own repeat.", "structure_found_by": "The clean boundary is flat, ordered and at 0 K. 665 trials on interatomic potentials, ranked by the learned potential PET-MAD, proposed its forms, at the crystal's own composition. r²SCAN relaxed the best in a periodic bicrystal, whose boundaries are about 14 Å apart, and this is the lowest that ended soundly, or the simplest that ties with it. It was then set between two perfect crystals at r²SCAN's lattice, which were held at the offset of that bicrystal's grains, and r²SCAN relaxed the 21 Å between them again, in a slab with about 7 Å or more of each. At 1.76 guests per nm², a learned potential proposed the guest's sites, r²SCAN relaxed 3 of them, and the lowest sound one was taken. Each denser cell starts from that site in a smaller repeat, with no new search, so it needn't be the lowest form at its coverage, and whether it would form wasn't calculated. Every cell was relaxed as a bicrystal with guests at one of its two boundaries, whose grains could part and slide, and then between perfect crystals as the clean one was. The guests are an ordered array, and not a random one. The dilute guest had no moment over 0.1 μB, so no cell has spin.", "tests": "On 15 ordered grain boundaries in 11 conductors, 25 Å of each crystal in the slab changed the resistance by at most 0.5%. Relaxing a region about 10 Å thicker around each of those boundaries changed its resistance by at most 2%. As a second code, SIESTA with TBtrans repeated 200 of our smaller ordered boundaries in PBEsol, on the same structures and by the same formula. Of those, 95 had a guest, and 183 were drawn at random. It gave no result on 2 more. Our DFT code's whole resistance differed from SIESTA's by a median 1.3%, and by at most 20%. In seven null tests, in which the guest was the host's own atom in a shaken supercell, the resistance came within 1.5% of the clean boundary's, and our margin for a real change is twice that. Without the refined run, what the guests add in the main method moved by a median 0.2% of the clean boundary's resistance, and by at most 3%, in 51 cells of 19 cases. A null test at copper's coherent twin was then 3.6% off, so without that run the margin is 7% at a boundary that reflects under a tenth.", "lab_check": "We found no usable measurement of what a known amount of an impurity adds to a boundary's resistance. On elemental metals' clean boundaries this method missed its lab check, as in earlier studies, since real polycrystals resisted up to several times as much.", "the_dilute_site": {"about": "In r²SCAN, PBEsol and RPBE, on r²SCAN's structures, scaled to each method's lattice, at a fixed length and at 0 K. A negative energy favours the boundary over the guest's lowest such site in the bulk. In 20 tests, twice the area moved such an energy by about 0.04 eV on average (3 to 6% of the mean size), and by 0.2 eV at most. The lab check above isn't of these energies.", "sort": "an added atom", "distance_from_the_boundary's_plane_A": 0.0, "segregation_energy_eV": {"r²SCAN": -1.51, "PBEsol": -1.46, "RPBE": -1.24}}, "by_coverage": [{"guests_per_nm2": 1.76, "guests'_spacing_along_their_rows_and_between_those_A": [8.1, 7.0], "doubts": ["Some of these results are doubtful; see the notes after them."], "results": {"r²SCAN": {"specific_resistance_fOhm_m2": 0.709, "conductance_per_fOhm_m2": 0.6115, "perfect_crystal's_ballistic_conductance_per_fOhm_m2": 1.08, "percent_of_channels_reflected": 43.4, "program's_estimate_of_the_k_sum's_error_in_the_conductance_percent": 0.8}, "PBEsol": {"specific_resistance_fOhm_m2": 0.692, "conductance_per_fOhm_m2": 0.6196, "perfect_crystal's_ballistic_conductance_per_fOhm_m2": 1.08, "percent_of_channels_reflected": 42.9, "program's_estimate_of_the_k_sum's_error_in_the_conductance_percent": 0.7}, "LAK": {"specific_resistance_fOhm_m2": 0.733, "conductance_per_fOhm_m2": 0.6023, "perfect_crystal's_ballistic_conductance_per_fOhm_m2": 1.08, "percent_of_channels_reflected": 44.2, "program's_estimate_of_the_k_sum's_error_in_the_conductance_percent": 0.7}}, "clean_boundary's_specific_resistance_fOhm_m2": {"r²SCAN": 0.7, "PBEsol": 0.679, "LAK": 0.718}, "added_resistance_fOhm_m2": {"r²SCAN": 0.01, "PBEsol": 0.013, "LAK": 0.015}, "added_as_percent_of_the_clean": {"r²SCAN": 1, "PBEsol": 2, "LAK": 2}, "agreement": "The change is within our margin of 3% in every method.", "in_r²SCAN": {"guest's_neighbours_within_1.25_times_its_shortest_bonds_A": {"Al": [2.17, 2.17, 2.17, 2.59, 2.59], "Ni": [2.27, 2.27, 2.27, 2.27]}, "widening_over_the_clean_boundary_A": 0.11, "grains'_slide_from_the_start_A": 0.0, "largest_change_in_a_distance_under_3.5_A_from_the_start_A": 0.03, "guest's_Bader_charge_e": -1.64}, "notes_on_the_results": {"doubts": ["In r²SCAN and PBEsol and LAK this cell or the clean one lacks the second, refined self-consistent run, so their difference is less sure."]}}, {"guests_per_nm2": 3.52, "guests'_spacing_along_their_rows_and_between_those_A": [4.0, 7.0], "doubts": ["Some of these results are doubtful; see the notes after them."], "results": {"r²SCAN": {"specific_resistance_fOhm_m2": 0.86, "conductance_per_fOhm_m2": 0.5603, "perfect_crystal's_ballistic_conductance_per_fOhm_m2": 1.08, "percent_of_channels_reflected": 48.2, "program's_estimate_of_the_k_sum's_error_in_the_conductance_percent": 0.7}, "PBEsol": {"specific_resistance_fOhm_m2": 0.837, "conductance_per_fOhm_m2": 0.5687, "perfect_crystal's_ballistic_conductance_per_fOhm_m2": 1.08, "percent_of_channels_reflected": 47.6, "program's_estimate_of_the_k_sum's_error_in_the_conductance_percent": 0.8}, "LAK": {"specific_resistance_fOhm_m2": 0.89, "conductance_per_fOhm_m2": 0.5501, "perfect_crystal's_ballistic_conductance_per_fOhm_m2": 1.08, "percent_of_channels_reflected": 49.0, "program's_estimate_of_the_k_sum's_error_in_the_conductance_percent": 0.7}}, "clean_boundary's_specific_resistance_fOhm_m2": {"r²SCAN": 0.7, "PBEsol": 0.679, "LAK": 0.718}, "added_resistance_fOhm_m2": {"r²SCAN": 0.16, "PBEsol": 0.157, "LAK": 0.173}, "added_as_percent_of_the_clean": {"r²SCAN": 23, "PBEsol": 23, "LAK": 24}, "agreement": "All 3 methods with a value have it raise the resistance, by 23% to 24%.", "in_r²SCAN": {"guest's_neighbours_within_1.25_times_its_shortest_bonds_A": {"Al": [2.11, 2.2, 2.2, 2.39, 2.62], "Ni": [2.21, 2.21, 2.29, 2.3]}, "widening_over_the_clean_boundary_A": 0.18, "grains'_slide_from_the_start_A": 0.01, "largest_change_in_a_distance_under_3.5_A_from_the_start_A": 0.23, "guest's_Bader_charge_e": -1.83}, "notes_on_the_results": {"doubts": ["In r²SCAN and PBEsol and LAK this cell or the clean one lacks the second, refined self-consistent run, so their difference is less sure."]}}, {"guests_per_nm2": 7.04, "guests'_spacing_along_their_rows_and_between_those_A": [4.0, 3.5], "doubts": ["Some of these results are doubtful; see the notes after them."], "results": {"r²SCAN": {"specific_resistance_fOhm_m2": 1.15, "conductance_per_fOhm_m2": 0.4823, "perfect_crystal's_ballistic_conductance_per_fOhm_m2": 1.08, "percent_of_channels_reflected": 55.3, "program's_estimate_of_the_k_sum's_error_in_the_conductance_percent": 0.7}, "PBEsol": {"specific_resistance_fOhm_m2": 1.12, "conductance_per_fOhm_m2": 0.4886, "perfect_crystal's_ballistic_conductance_per_fOhm_m2": 1.08, "percent_of_channels_reflected": 55.0, "program's_estimate_of_the_k_sum's_error_in_the_conductance_percent": 0.8}, "LAK": {"specific_resistance_fOhm_m2": 1.17, "conductance_per_fOhm_m2": 0.477, "perfect_crystal's_ballistic_conductance_per_fOhm_m2": 1.08, "percent_of_channels_reflected": 55.8, "program's_estimate_of_the_k_sum's_error_in_the_conductance_percent": 0.7}}, "clean_boundary's_specific_resistance_fOhm_m2": {"r²SCAN": 0.7, "PBEsol": 0.679, "LAK": 0.718}, "added_resistance_fOhm_m2": {"r²SCAN": 0.448, "PBEsol": 0.445, "LAK": 0.451}, "added_as_percent_of_the_clean": {"r²SCAN": 64, "PBEsol": 66, "LAK": 63}, "agreement": "All 3 methods with a value have it raise the resistance, by 63% to 66%.", "in_r²SCAN": {"guest's_neighbours_within_1.25_times_its_shortest_bonds_A": {"Ni": [2.03, 2.04, 2.12, 2.14], "Al": [2.17, 2.2, 2.36]}, "widening_over_the_clean_boundary_A": 0.28, "grains'_slide_from_the_start_A": 1.31, "largest_change_in_a_distance_under_3.5_A_from_the_start_A": 1.47, "guest's_Bader_charge_e": -1.39}, "notes_on_the_results": {"doubts": ["From its start at the searched site the grains slid by 1.3 Å, and neighbours' distances changed by up to 1.5 Å. So the boundary has changed its form, and the added resistance includes that.", "In r²SCAN and PBEsol and LAK this cell or the clean one lacks the second, refined self-consistent run, so their difference is less sure."]}}], "the_boundary": {"about": "In r²SCAN, for the clean boundary in the periodic bicrystal. A bond joins unlike atoms within 3.1 Å. An atom is disturbed if its neighbours lie, as a root mean square, over a tenth of the shortest bond from their places in either grain.", "lattice_constants_A": [2.864, 2.864, 2.864], "energy_J_m2": 0.834, "excess_volume_A3_per_A2": 0.34, "repeat's_area_A2": 14.2, "the_boundary's_plane_is": "a mirror", "disturbed_atoms_per_nm2": 35.2, "net_bonds_missing_per_nm2": 14.1, "shortest_distances_A": {"bicrystal": {"Al–Al": 2.83, "Al–Ni": 2.34, "Ni–Ni": 2.36}, "bulk": {"Al–Al": 2.86, "Al–Ni": 2.48, "Ni–Ni": 2.86}}}, "structure_at_7.04_guests_per_nm2": {"guest's_place_among_the_atoms_between_counted_from_0": 13, "repeat_in_the_plane_A": [[4.05, 0.0, 0.0], [2.025, 3.5074, 0.0]], "lower_crystal": {"fills_the_heights_below_A": 3.054, "vectors_A": [[-2.025, 3.5074, 0.0], [-4.05, 0.0, 0.0], [-2.025, 1.1691, 1.6534]], "atoms_A": [["Ni", 3.073, 1.742, 4.294], ["Al", 3.073, 1.742, 6.774]]}, "atoms_between_A": [["Al", 5.097, 2.914, 3.462], ["Ni", 3.072, 1.751, 4.297], ["Al", 1.045, 0.575, 5.118], ["Ni", 5.094, 2.907, 5.938], ["Al", 3.066, 1.742, 6.777], ["Ni", 1.037, 0.57, 7.585], ["Al", 5.09, 2.922, 8.426], ["Ni", 3.067, 1.771, 9.258], ["Al", 1.044, 0.587, 10.061], ["Ni", 5.109, 2.927, 10.931], ["Al", 3.057, 1.74, 11.752], ["Ni", 1.01, 0.548, 12.534], ["Al", 5.054, 2.908, 13.339], ["B", 1.72, 1.089, 14.354], ["Ni", 2.989, 2.757, 14.808], ["Al", 3.231, 0.477, 15.783], ["Ni", 1.192, 1.635, 16.333], ["Al", 3.224, 2.778, 17.322], ["Ni", 3.221, 0.41, 18.185], ["Al", 1.19, 1.597, 18.945], ["Ni", 3.201, 2.774, 19.789], ["Al", 3.208, 0.442, 20.634], ["Ni", 1.187, 1.62, 21.448], ["Al", 3.214, 2.784, 22.271], ["Ni", 3.22, 0.441, 23.106], ["Al", 1.19, 1.614, 23.928]], "upper_crystal": {"fills_the_heights_above_A": 24.339, "vectors_A": [[2.025, -3.5074, 0.0], [4.05, 0.0, 0.0], [2.025, -1.1691, 1.6534]], "atoms_A": [["Ni", 3.213, 0.447, 18.139], ["Al", 3.213, 0.447, 20.619]]}}, "run_times": ["r²SCAN relaxation between two leads, in our DFT code, 2 runs (41 to 42 atoms): 14 to 120 s each on 16 vCPUs (AMD EPYC, AMD EPYC 9755).", "r²SCAN relaxation of a bicrystal and its third vector, in our DFT code (129 atoms): 15 s on one H100.", "r²SCAN relaxation of a bicrystal and its third vector, in our DFT code (128 atoms): 12 s on 32 vCPUs (AMD EPYC).", "r²SCAN relaxation between two leads, in our DFT code, 2 runs (83 to 157 atoms): 76 to 311 s each on 32 vCPUs (AMD EPYC, Intel Xeon).", "r²SCAN transmission in our DFT code (237 atoms): 3,292 s on 32 vCPUs (Intel Xeon).", "PBEsol transmission in our DFT code (237 atoms): 1,892 s on 32 vCPUs (AMD EPYC).", "LAK transmission in our DFT code (237 atoms): 4,790 s on 32 vCPUs (AMD EPYC).", "r²SCAN transmission in our DFT code, 2 runs (61 to 62 atoms): 159 to 804 s each on 16 vCPUs (Intel Xeon 6975P-C).", "PBEsol transmission in our DFT code, 2 runs (61 to 62 atoms): 201 to 902 s each on 16 vCPUs (Intel Xeon).", "LAK transmission in our DFT code, 2 runs (61 to 62 atoms): 148 to 1,198 s each on 16 vCPUs (AMD EPYC, Intel Xeon 6975P-C).", "r²SCAN relaxation of a bicrystal and its third vector, in our DFT code, 4 runs (32 to 65 atoms): 16 to 172 s each on 16 vCPUs (Intel Xeon, Intel Xeon 6975P-C).", "r²SCAN transmission in our DFT code (123 atoms): 83 s on one H100.", "PBEsol transmission in our DFT code (123 atoms): 61 s on one H100.", "LAK transmission in our DFT code (123 atoms): 118 s on one H100."]}